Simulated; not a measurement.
{"formula": "Sc2Rh3In", "space_group": "P-3m1", "property": "optical response and colour of a metal", "method": {"name": "r²SCAN", "program": "dft", "known_error": "In our tests on 21 metals, its reflectance near 633 nm missed the measured one by 4 percentage points in the median, but by 19 to 28 in copper, TiN and AuAl₂, and in an earlier test by 38 in VN."}, "notes": ["The spectrum is that of independent particles, without local fields or spin–orbit coupling. The free electrons' damping isn't calculated, but taken as 0.1 eV. The transitions between bands are smeared by 0.1 eV, and their lifetimes, which would smooth peaks and dips, are left out.", "A reflectance is a flat surface's at normal incidence, and the colour is that of its mirror reflection in daylight. They and ε are means over polarisations. The film is free-standing and has that mean ε, and the sunlight is AM1.5G. The sphere is far smaller than the wavelength, and a value for a range is a mean over photon energy. The dip is the lowest clear local minimum from 390 to 750 nm, and its place is only rough.", "The lowest plasmon is taken as the first energy at which ε₁ rises through zero with an ε₂ under 2, or under 5 if that zero is sharp. The strongest peak of energy loss can lie far higher. Over 8 eV ε₁ often grazes zero, so the plasmon can be many eV wide, and another zero could have counted. Its energy hasn't been tested against measurement."], "values": {"unscreened_plasma_energy_of_free_electrons_eV": 2.21, "least_unscreened_plasma_energy_over_polarisations_eV": 2.15, "polarisation_of_plasmon_and_onset": "none, as they are those of the mean ε", "lowest_plasmon_eV": 12.6, "interband_onset_eV": null, "reflectance_percent": {"450 nm": 38, "550 nm": 44, "633 nm": 53, "650 nm": 55}, "permittivity_at_633_nm": {"ε1": -3.2, "ε2": 14}, "dip_in_reflectance": {"wavelength_nm": 410, "reflectance_percent": 36}, "interband_ε2": {"0.5 eV": 78, "0.75 eV": 74, "1 eV": 49, "1.25 eV": 35, "1.5 eV": 21, "2 eV": 13, "3 eV": 9.7, "5 eV": 13}, "plasmonic_quality_−ε1/ε2_at_633_nm": 0.23, "colour_CIELAB": {"L*": 73, "a*": 6, "b*": 9, "C*": 10}, "sunlight_absorbed_by_an_opaque_piece_percent": 44, "daylight_through_a_10_nm_film_percent": 37, "width_of_hyperbolic_range_eV": 0.0, "absorption_of_a_small_sphere_in_water_um2_per_um3": {"400 to 700 nm": 18, "700 to 1350 nm": 5.4}, "mean_interband_ε2_from_800_to_2500_nm": 50}, "structure": {"cell": {"a": 4.53, "c": 11.069}, "sites": [["Sc", "1a", 0, 0, 0], ["Sc", "1b", 0, 0, 0.5], ["Sc", "2d", "1/3", "2/3", 0.1722], ["Rh", "2c", 0, 0, 0.2467], ["Rh", "2d", "1/3", "2/3", 0.4183], ["Rh", "2d", "1/3", "2/3", 0.9196], ["In", "2d", "1/3", "2/3", 0.6673]], "relaxed_in": "r²SCAN", "starting_structure": "a calculated one from the Alexandria database"}, "ground_state": {"method": "r²SCAN", "program": "dft", "energy_above_hull_meV_per_atom": 8, "magnetic_order": "none"}, "notes_on_the_results": {"notes": ["The mean ε₁ first rises through zero at 0.17 eV, but with an ε₂ of 214 that is too damped to count as a plasmon. The lowest zero that is sharp, or has little loss, is the plasmon at 12.60 eV.", "Up to 8 eV, the mean ε₂ of the transitions between bands has a local peak of 16 at 4.2 eV. It is already over 1 at 0.3 eV, the lowest energy that is looked at, so no onset is given. A clear window, in which it stays under 1 just above the plasmon, is looked for only where the plasmon lies under 5 eV.", "Between 0.5 and 5 eV, a small sphere of it in water absorbs with its most prominent peak at 2.28 eV, where its cross-section for each volume is 21 μm² per μm³ and ε is 0.26 + 10i for the polarisation that absorbs most. By 5 eV that cross-section has risen further, to 42. The sphere's plasmon needs ε₁ near −3.5 and a small ε₂.", "From 0.76 eV to 0.81 eV, ε₁ is negative for one polarisation and positive for another. But to count as hyperbolic it has to be larger in size than ε₂ in both, and no such range is 0.05 eV wide. Within that stretch it comes nearest at 0.79 eV, where ε is 3.8 + 75i across c and −3.9 + 70i along c."]}, "run_times": {"this_property": ["r²SCAN single point with independent-particle optics (12 atoms, 400 k-points, 196 bands, k·p interpolation between the k-points): 2.5 min on 4 vCPUs (AMD EPYC)."]}}